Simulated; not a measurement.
{"formula": "K2Dy4Cu4S9", "space_group": "C2/m", "property": "refractive index and optical absorption", "method": {"name": "r²SCAN by independent particles, moved to HSE06's gap, without excitons, local fields, phonons or spin–orbit coupling", "program": "our DFT code"}, "notes": ["The 4f electrons of Dy are held in the core, so every transition from or to them is missing, and the real crystal can absorb light below these onsets.", "The onsets share the error of HSE06's gap. In our tests on 80 compounds of Cu or Ag, HSE06 missed the measured gap by 0.35 eV on average, and was usually too narrow.", "Coordinates of k are in the reciprocal axes of the conventional cell.", "The remaining notes are on the crystal's structure and ground state.", "Dy is calculated as trivalent, with its 4f electrons held in the core, so their moment and levels are left out. Its PAW file is pslibrary's, regenerated with an added f projector that was set by agreement with VASP.", "r²SCAN puts Cu's and Ag's filled d levels too high, so such a compound's gap is typically 0.6 to 1.1 eV too narrow, and can close."], "caution": "Some of these results are doubtful; see the notes after them.", "structure": {"cell": {"a": 13.679, "b": 3.932, "c": 15.844, "beta": 109.64}, "sites": [["K", "4i", 0.0283, 0, 0.7688], ["Dy", "4i", 0.2339, 0, 0.6047], ["Dy", "4i", 0.3452, 0, 0.9458], ["Cu", "4i", 0.246, 0, 0.2285], ["Cu", "4i", 0.4312, 0, 0.5389], ["S", "2a", 0, 0, 0], ["S", "4i", 0.1366, 0, 0.4248], ["S", "4i", 0.3003, 0, 0.1038], ["S", "4i", 0.349, 0, 0.7785], ["S", "4i", 0.3906, 0, 0.3733]], "relaxed_in": "r²SCAN", "starting_structure": "a measured one from the Crystallography Open Database"}, "values": {"refractive_index_at_long_wavelengths": 2.47, "electronic_permittivity": 6.11, "refractive_index_at_589_nm": 2.68, "refractive_index_at_589_nm_by_polarisation": {"at 21° from a": 2.61, "along b": 2.64, "at 41° from c": 2.78}, "birefringence_at_long_wavelengths": 0.108, "birefringence_at_589_nm": 0.173, "abbe_number": null, "onset_of_direct_absorption_at_1_per_μm_eV": 2.89, "onset_above_band_gap_eV": 1.11, "onset_of_direct_absorption_at_10_per_μm_eV": 3.37, "direct_absorption_at_589_nm_per_μm": 0.2, "efficiency_of_an_ideal_solar_cell_0.5_μm_thick_by_direct_absorption_percent": 8.7}, "ground_state": {"method": "r²SCAN", "program": "our DFT code", "energy_above_hull_meV_per_atom": 2, "magnetic_order_without_4f_moments": "none"}, "notes_on_the_results": {"notes": ["Every transition is moved up by 0.80 eV, which makes the least direct gap 1.99 eV, as in HSE06. The band gap in HSE06 is 1.78 eV, and without phonons nothing is absorbed between the two.", "The transition across r²SCAN's least direct gap, at the zone-boundary point k = (1, 0, 0), is forbidden or nearly so: its Kane energy 2|p|²/m is under 0.01 eV. The first transition at that point whose mean Kane energy is 1 eV or more lies 1.53 eV higher.", "Direct absorption that is under 1 per μm, but can still matter in a thick piece, begins at the least direct gap of 1.99 eV.", "Some polarisation reaches 1 per μm at 2.13 eV, but from 2.47 to 2.85 eV none does, and only at 2.99 eV do they all. The first polarisation lies at 43° from a and the last along b, 90° apart. In between, the strongest absorption falls back to 0.65 per μm, at 2.77 eV.", "Up to 9 eV, the mean ε₂, smoothed, has peaks of 7.3 at 4.5 eV and 6.6 at 8.6 eV.", "Light of 589 nm lies above the direct gap, so the index there is the real part of a complex one, which we haven't tested and which can change fast with the wavelength. The mean index rises by 0.1513 from 656 to 486 nm, for an Abbe number of 11.1, which doesn't count, since the crystal absorbs at or near those wavelengths.", "Sunlight (AM1.5G) offers 20.1 mA/cm² above the band gap of 1.78 eV, of which a film 500 nm thick on a mirror, with no reflection at its front, absorbs 6.5 by direct transitions. With only the radiative loss of a perfect absorber with that gap, a film's efficiency would be 8.7%.", "A weaker band lies below the main absorption, and the onset at 1 per μm may be either's."], "on_the_method": {"known_error": "We have no test with 4f electrons held in the core, and in our tests on 54 other crystals with direct gaps over 1.2 eV, it missed the refractive index measured below the gap by 3% on average."}}, "run_times": {"this_property": ["Our DFT code, HSE06 single point with band energies (19 atoms, 48 k-points, bands at 3 k-points): 72 min on 32 vCPUs (AMD EPYC).", "Our DFT code, r²SCAN single point with independent-particle optics, 2 runs (19 atoms, 54 k-points): 59 s (1 k-point for the optics, 48 empty bands) and 18 min (97 empty bands) on 4 vCPUs (AMD EPYC).", "Together these used 39 vCPU-hours."]}}